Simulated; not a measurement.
{"formula": "ZrMnRh4Zn2", "space_group": "P4/mmm", "property": "relaxed structure and formation energy", "method": {"name": "r²SCAN", "program": "dft", "known_error": "On magnetic metals in our tests, it missed measured formation enthalpies by 0.08 eV per atom and volumes by 2% on average. Its competing phases and elements may have used any of our builds. Put on one zero, their energies agreed within 0.13 meV per atom in nine of ten, but about one magnetic run in fifty ended in another state."}, "notes": ["A learned potential took the relaxation's first steps, and DFT finished it. No distortion of lower symmetry was looked for, except any that an order of spins or orbitals brings, so the crystal may be unstable against one.", "The hull is built from a list of measured and predicted phases of these elements, in the same method. Most of those were relaxed by a learned potential and then loosely by DFT, which in a few left the potential's cell as it was.", "In our tests the cohesive energies of 22 transition metals missed by 0.4 eV per atom on average, and a compound carries its elements' errors in proportion.", "The states at the Fermi level are averaged over about 0.1 eV.", "A label such as Zn1 counts that element's sites, in the structure's order.", "Our list of phases has no other structure of this formula, so none was compared.", "r²SCAN can give a metal moments that are too large, or that the real one lacks, and can choose the wrong order."], "structure": {"cell": {"a": 4.333, "c": 6.15}, "sites": [["Zr", "1a", 0, 0, 0], ["Mn", "1d", 0.5, 0.5, 0.5], ["Rh", "4i", 0, 0.5, 0.2606], ["Zn", "1b", 0, 0, 0.5], ["Zn", "1c", 0.5, 0.5, 0]], "relaxed_in": "r²SCAN", "before_relaxation": {"source": "a calculated one from the Open Quantum Materials Database", "space_group": "P4/mmm", "cell": {"a": 4.373, "c": 6.177}, "sites": [["Zr", "1a", 0, 0, 0], ["Mn", "1d", 0.5, 0.5, 0.5], ["Rh", "4i", 0, 0.5, 0.2625], ["Zn", "1b", 0, 0, 0.5], ["Zn", "1c", 0.5, 0.5, 0]]}}, "values": {"formation_energy_eV_per_atom": -0.671, "energy_above_hull_meV_per_atom": 0, "cohesive_energy_eV_per_atom": 4.87, "band_gap_eV": 0.0, "states_at_fermi_level_per_eV_per_atom": 0.46, "unenhanced_sommerfeld_coefficient_mJ_per_K2_per_mol_of_atoms": 1.08, "density_g_per_cm3": 9.9, "volume_Å3_per_atom": 14.44, "magnetic_order": "antiferromagnetic", "kind_of_order_is_decided_in_this_method": true, "net_moment_μB_per_formula_unit": 0.0, "dimensions_of_bonding": 3, "is_polar": false, "nearest_neighbours_Å": {"Mn–Rh": 2.62, "Rh–Zn": 2.62, "Zr–Rh": 2.69}, "neighbours": {"Zr": "8 Rh at 2.69 Å and 6 Zn (4 at 3.06 and 2 at 3.08 Å)", "Mn": "8 Rh at 2.62 Å and 6 Zn (4 at 3.06 and 2 at 3.08 Å)", "Rh": "2 Mn at 2.62 Å, 4 Zn (2 at 2.62 and 2 at 2.69 Å), 2 Zr at 2.69 Å and 5 Rh (1 at 2.95 and 4 at 3.06 Å)", "Zn1": "8 Rh at 2.62 Å, 4 Mn at 3.06 Å and 2 Zr at 3.08 Å", "Zn2": "8 Rh at 2.69 Å, 4 Zr at 3.06 Å and 2 Mn at 3.08 Å"}, "lowest_mixture_of_other_formulas": [{"formula": "ZrRh4Zn3", "space_group": "P4/mmm", "share_of_atoms": 0.5, "formation_energy_eV_per_atom": -0.68, "structure_is_from": "OQMD"}, {"formula": "ZrRh2Zn", "space_group": "Fm-3m", "share_of_atoms": 0.25, "formation_energy_eV_per_atom": -0.848, "structure_is_from": "the Materials Project"}, {"formula": "MnRh", "space_group": "Pm-3m", "share_of_atoms": 0.25, "formation_energy_eV_per_atom": -0.42, "structure_is_from": "the Materials Project"}], "energy_above_that_mixture_meV_per_atom": -13}, "notes_on_the_results": {"notes": ["The formation energy is relative to ω-Zr (lower in r²SCAN than its usual form), antiferromagnetic δ-Mn (lower in r²SCAN than its usual form), fcc Rh and hcp Zn.", "The relaxed crystal is itself among the listed phases, one from OQMD."]}, "run_times": {"relaxation_and_ground_state": ["The learned potential PET-OMat, first guess at the structure, which DFT may not use (8 atoms): 8 s on 4 vCPUs (AMD EPYC).", "r²SCAN single point, 9 runs (spin-polarised): from 9 s (8 atoms, 72 k-points) to 37 s (16 atoms, 196 k-points, light settings) on 4 vCPUs (AMD EPYC), summing to 3.1 min.", "r²SCAN single point, 4 runs (16 atoms, spin-polarised): from 9 s (250 k-points, light settings) to 21 s (384 k-points) on 16 vCPUs (AMD EPYC), summing to 64 s.", "r²SCAN relaxation, 2 runs (spin-polarised, 4 steps): 10 s (8 atoms, 360 k-points) and 23 s (16 atoms, 180 k-points) on 16 vCPUs (AMD EPYC).", "r²SCAN single point with band energies (16 atoms, 384 k-points, bands at 168 k-points, spin-polarised): 48 s on 16 vCPUs (AMD EPYC).", "Together these used 52 vCPU-minutes."]}}